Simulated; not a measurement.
{"formula": "ScPd", "space_group": "Pm-3m", "property": "relaxed structure and ground state", "method": {"name": "LDA", "program": "dft", "in_general": "The crystal is relaxed with density functional theory in a plane-wave PAW code, using LDA, the local density approximation, with spin. DFT starts from a learned potential's guess (PET-MAD or PET-OMat) where that lies near the starting structure, and from the starting structure too where the guess goes far. A few collinear magnetic orders are tried wherever a moment survives, and the relaxation keeps the starting symmetry unless such an order lowers it. All this is at 0 K, for perfectly ordered crystals, without zero-point energy, spin–orbit coupling, a Hubbard U or long-range dispersion forces.", "caveats": ["Its PAW files were made for PBE, and in tests two programs' LDA formation energies typically differed by 0.01 eV per atom, and by 0.02 in oxides."]}, "structure": {"cell": {"a": 3.229}, "sites": [["Sc", "1a", 0, 0, 0], ["Pd", "1b", 0.5, 0.5, 0.5]], "relaxed_in": "LDA", "starting_structure": "a measured one from the Crystallography Open Database", "before_relaxation": {"space_group": "Pm-3m", "cell": {"a": 3.283}, "sites": [["Sc", "1a", 0, 0, 0], ["Pd", "1b", 0.5, 0.5, 0.5]]}}, "values": {"volume_Å3_per_atom": 16.84, "density_g_per_cm3": 7.46, "formation_energy_eV_per_atom": -0.924, "band_gap_eV": 0.0, "magnetic_order": "none"}, "measured": ["Measured at an unlisted temperature: a = 3.283 Å (Transactions of the Metallurgical Society of AIME 224, 1082, 1962; COD 1523179). The relaxed volume is 4.8% smaller."], "notes_on_the_results": {"notes": ["Relaxed ScPd: space group Pm-3m, 2 atoms in the primitive cell, 16.84 Å³ per atom, 7.46 g/cm³", "Neighbours: Sc has 8 Pd at 2.80 Å and 6 Sc at 3.23 Å. Pd has 8 Sc at 2.80 Å and 6 Pd at 3.23 Å.", "Formation energy: −0.924 eV per atom, from hcp Sc (space group P6_3/mmc) and fcc Pd (space group Fm-3m).", "Magnetism: no moments. No lower state came from starting with parallel spins.", "Band gap (LDA): none, so it is a metal. The density of states at the Fermi level, averaged over about 0.1 eV, is 0.69 per eV per atom."]}, "run_times": {"this_calculation": ["LDA single point, 4 runs (2 atoms): from 1 s (256 k-points, spin-polarised) to 2 s (1,458 k-points, spin-polarised, light settings) on 4 vCPUs (AMD EPYC), summing to 5 s.", "LDA relaxation, 2 runs (2 atoms): 4 s (2,916 k-points, 5 steps) and 6 s (6,912 k-points, 4 steps) on 4 vCPUs (AMD EPYC).", "LDA single point with band energies (2 atoms, 1,372 k-points, bands at 231 k-points): 2 s on 4 vCPUs (AMD EPYC).", "Together these used 68 vCPU-seconds."]}}